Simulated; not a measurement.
{"formula": "MgCdTe2", "space_group": "P3m1", "property": "point defect", "of": {"defect": "Cd on Mg's site"}, "method": {"name": "r²SCAN+rVV10 supercell at one k-point, searched from several starting structures in PBEsol, corrected for its size, and set against HSE06's band edges", "program": "VASP 6.6.1, with our DFT code for the band edges and the permittivity, and pydefect 0.10.1 for the correction", "known_error": "This sort of defect wasn't checked systematically, but donors' levels deeper than 0.1 eV were 0.4 eV from measured ones on average, and anion vacancies' 0.6 eV; formation energies were 0.5 eV off for Schottky and Frenkel pairs, nearly all in halides, and a like calculation of neutral oxygen vacancies was 0.8 eV off."}, "notes": ["Charges from +2 to −2 were calculated, in a supercell of 48 atoms whose images lie 11.8 Å apart. There, at one mean-value k-point, away from Γ, VASP relaxed 17 defect structures with PBEsol, and then, with r²SCAN+rVV10, the best at each charge that the defect held. A relaxation stops, often at its first step in the second functional, once it is predicted to gain under 4 meV more in the first or 8 meV in the second, and that gain is counted. One that runs out of steps may have up to 50 meV left. The size correction (after Kumagai and Oba) uses a static permittivity of 8.5 to 8.7 by axis.", "An electron that might trap itself beside it wasn't sought. Only the nearest neighbours are listed, so longer bonds may be left out.", "The remaining notes are on the crystal's structure and ground state.", "The gap in r²SCAN+rVV10 is typically 20 to 30% too narrow, by our tests.", "With spin–orbit coupling a gap in r²SCAN+rVV10 is usually too narrow, so it needn't be nearer the real one than the gap without."], "caution": "Some of these results are doubtful; see the notes after them.", "structure": {"cell": {"a": 4.584, "c": 7.483}, "sites": [["Mg", "1a", 0, 0, 0], ["Cd", "1b", "1/3", "2/3", 0.4951], ["Te", "1a", 0, 0, 0.6266], ["Te", "1b", "1/3", "2/3", 0.1175]], "relaxed_in": "r²SCAN+rVV10", "starting_structure": "a calculated one from the Alexandria database"}, "values": {"host_band_gap_eV": 2.22, "stable_charges": [0], "transition_levels": [], "formation_energy_with_fermi_level_at_valence_band_top_eV": {"0": 0.01}, "formation_energy_with_fermi_level_in_mid_gap_eV": 0.01, "growth_for_these_energies": {"favours_the_defect": "most", "chemical_potentials_from_elements_at_0_K_eV": {"Cd": 0.0, "Mg": -1.02}, "in_equilibrium_with": ["solid CdTe from the Materials Project", "solid MgTe from the Materials Project"]}}, "ground_state": {"method": "r²SCAN+rVV10", "program": "our DFT code", "energy_above_hull_meV_per_atom": 4, "magnetic_order": "none"}, "notes_on_the_results": {"notes": ["Aligned by the mean electrostatic potential, HSE06's valence-band top lies 0.24 eV below r²SCAN+rVV10's, and its conduction-band bottom 0.14 eV above r²SCAN+rVV10's, whose gap is 1.84 eV with the supercell's settings. These values leave out spin–orbit coupling, which narrows the ground state's gap by 0.25 eV. Unless it is said below, a deep level stays put while those edges move, so its depth changes by that edge's shift.", "The defect is neutral at every Fermi level, with no level in the gap.", "At a charge of 0, it has 4 Te at 2.81 Å, where Mg had 4 Te at 2.79 Å.", "These energies put the crystal 4 meV per atom above its competing phases of other formulas, which is within the functional's error, so it is taken as level with them, which narrows the chemical potentials' range or fixes them.", "With the Fermi level at the valence-band top, the formation energy is 1.30 eV at a charge of +2. By these runs that charge is never stable, and in a larger cell the defect may not keep it.", "Another form of this crystal is 1 meV per atom lower, so this one may be unstable to a distortion that this supercell can't hold."]}, "run_times": {"this_property": ["Our DFT code, r²SCAN single point, 2 runs (4 atoms): 5 s (75 k-points) and 7 s (320 k-points) on 4 vCPUs (AMD EPYC).", "Our DFT code, r²SCAN single point with band energies, 3 runs (4 atoms): from 5 s (75 k-points, bands at 7 k-points) to 9 s (75 k-points, bands at 68 k-points) on 4 vCPUs (AMD EPYC), summing to 22 s.", "Our DFT code, HSE06 single point with band energies (4 atoms, 75 k-points, bands at 1 k-point): 17 s on 16 vCPUs (AMD EPYC).", "Our DFT code, r²SCAN DFPT Γ-point phonons, permittivity and Born charges with their ground state (4 atoms, 144 k-points, further k-points of its own for the field's response): 69 s on 4 vCPUs (AMD EPYC).", "pydefect, finite-size charge corrections, 14 runs: 2 s each on 4 vCPUs (Intel Xeon), summing to 28 s.", "Its runs, timed or not, include those on the perfect crystal, and any on an element, but not those behind its hull of competing phases."]}}